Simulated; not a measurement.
{"formula": "ZnO", "space_group": "P6_3mc", "property": "the electronic and static permittivities, Born charges and optical vibrations at Γ", "method": {"name": "the dielectric response, starting from the crystal as relaxed in HSEsol", "program": "our DFT code", "run_in": "HSEsol", "as_run": ["Our DFT code calculated the response to a field and the vibrations at Γ by perturbation theory in HSEsol, for the relaxed crystal."], "by_quantity": ["birefringence: HSEsol, of the electrons alone, at long wavelengths; in size", "refractive index: HSEsol, of the electrons alone, at long wavelengths"], "in_general": "Perturbation theory gives the electronic permittivity and, except in most magnets, the Born charges. Where it can't take the ground state's functional, another stands in. Harmonic vibrations give the ions' part. Against measurements, r²SCAN's electronic permittivity was typically 5% off (HSE06's 2%), at worst 31% high or 66% low, and the top frequency 3%. Across 120 crystals, r²SCAN's static permittivity was typically 4% off below 20, and 21% above. Our DFT code gives the electrons' response and force constants. A repeat uses VASP. Our own scripts take slopes where runs give only forces or Berry phases, impose symmetry and sum rules, find the modes, and apply Gonze and Lee's formulas."}, "notes": ["Our DFT code calculated the response to a field and the vibrations at Γ by perturbation theory in HSEsol, for the relaxed crystal."], "values": {"electronic_permittivity": 3.78, "static_permittivity": 8.1, "refractive_index": 1.943, "birefringence": 0.015, "lowest_optical_vibration_at_Γ_in_cm⁻¹": 98, "highest_vibration_at_Γ_without_the_longitudinal_shift_in_cm⁻¹": 566, "highest_vibration_at_Γ_with_the_longitudinal_shift_in_cm⁻¹": 599}, "structure": {"cell": {"a": 3.215, "c": 5.167}, "sites": [["Zn", "2b", "1/3", "2/3", 0], ["O", "2b", "1/3", "2/3", 0.3804]], "relaxed_in": "HSEsol", "starting_structure": "a measured one from the Crystallography Open Database"}, "notes_on_the_results": {"notes": ["Electronic permittivity ε∞, with the ions held: 3.76 in the plane of a and b and 3.82 along c, with a mean of 3.78. Well below the gap and above the vibrations, the mean gives a refractive index of 1.943, and the birefringence is 0.015, with the higher index for a field along c.", "Born charges in e, as means over directions: Zn +2.08, O −2.08. For a shift and a field along c they are +2.11 and −2.11.", "Static permittivity, with the ions free and the cell held: 7.83 in the plane of a and b and 8.66 along c, with a mean of 8.10. Of the 4.33 that the ions add to the mean, 2.71 comes from the vibration at 415 cm⁻¹ (kinetic energy 80% O and 20% Zn) and 1.61 from that at 390 cm⁻¹ (80% O and 20% Zn). The polar vibrations' mean frequency, weighted by what each adds and taken over inverse squares, is 405 cm⁻¹.", "Optical vibrations at Γ, without the longitudinal shift, in cm⁻¹: 98 (×2), 268, 390*, 415* (×2), 446 (×2), 566. Those marked * are infrared-active. The lowest one's kinetic energy is 86% Zn and 14% O, and the highest one's 99% O. With the field that a long polar wave brings, the highest frequency in any direction is 599 cm⁻¹, and that vibration's kinetic energy is 80% O and 20% Zn."]}, "run_times": {"this_calculation": ["Our DFT code, HSEsol DFPT Γ-point phonons with their ground state (4 atoms, 600 k-points): 5.2 min on 16 vCPUs (Intel Xeon).", "Our DFT code, HSEsol single point (4 atoms, 245 k-points): 31 s on 16 vCPUs (Intel Xeon).", "Our DFT code, HSEsol DFPT permittivity and Born charges with their ground state (4 atoms, 245 k-points, 384-point k-mesh for the field's response in a reduced basis, 48-point k-mesh for the exact exchange in that response): 2.1 min on 16 vCPUs (Intel Xeon).", "Together these used 2.1 vCPU-hours."]}}